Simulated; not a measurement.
{"formula": "Sc4Nb2Ga3C3", "space_group": "C2/c", "property": "orbital make-up of the electronic states", "method": {"name": "r²SCAN, with Löwdin's projections of the states", "program": "our DFT code", "known_error": "In our tests on 61 crystals, our DFT code and VASP agreed within 0.05 eV on a centre and 1 point on a share nine times in ten, but another choice of orbitals often changes a share by 10 to 60% of itself, and typically moves a centre by 0.1 eV, or by 0.3 for an early metal's d and 0.7 for a metal's p."}, "notes": ["Our DFT code projects the states on free atoms' orbitals, made orthogonal by Löwdin's method, and our own script averages over energy, so counts and shares are approximate.", "A shell's centre is the mean energy of the middle 80% of its filled states, over all its element's atoms, and its marks are the means around their 10% and 90% points. Its count includes its share of the bonds, so a formally empty shell has one too.", "Energies are from the Fermi level, and states are counted down to −17 eV. A shell may have gaps between its marks, so its centre is a mean and needn't be a level. Weight in a distant band can pull a mark far out, and the centre too.", "Densities of states are of both spins, and are converged to about 5%, except beside narrow peaks and in dips. Those at the Fermi level are averaged over about 0.1 eV, so beside a steep edge they take in its tail.", "The rest of the states lies in shells that aren't named, such as most elements' outer s, or in no orbital, as between the atoms. Most metals' empty p shells aren't projected on, so their neighbours' counts and shares take in part of that weight.", "The d shell of Sc is wide enough to take in part of the neighbours' states, so its weight in the filled states and at the Fermi level can be too high."], "values": {"filled_shells": {"Sc 3d": {"electrons_per_atom": 1.7, "centre_eV": -2.14, "lower_mark_eV": null, "upper_mark_eV": -0.4}, "Nb 4d": {"electrons_per_atom": 4.0, "centre_eV": null, "lower_mark_eV": null, "upper_mark_eV": -0.6}, "Ga 4s": {"electrons_per_atom": 1.2, "centre_eV": -5.91, "lower_mark_eV": -8.4, "upper_mark_eV": -2.5}, "Ga 4p": {"electrons_per_atom": 2.3, "centre_eV": -2.2, "lower_mark_eV": null, "upper_mark_eV": -0.6}, "C 2p": {"electrons_per_atom": 3.3, "centre_eV": -3.05, "lower_mark_eV": -4.3, "upper_mark_eV": -1.7}}, "states_at_the_fermi_level_per_eV_per_atom": 0.37, "mean_states_per_eV_per_atom_in_ranges_from_the_fermi_level": {"−1.5 to 0 eV": 0.57, "−0.3 to 0 eV": 0.35, "0 to 0.3 eV": 0.41, "0 to 1.5 eV": 0.38}, "shares_at_the_fermi_level_percent": {"Sc 3d": 43, "Nb 4d": 29, "Ga 4p": 15, "C 2p": 7, "Ga 4s": 2, "the rest": 3}, "states_at_the_fermi_level_per_eV_per_atom_of_its_element": {"Sc 3d": 0.48, "Nb 4d": 0.65, "Ga 4s": 0.035, "Ga 4p": 0.22, "C 2p": 0.11}}, "structure": {"cell": {"a": 9.803, "b": 5.656, "c": 14.251, "beta": 103.76}, "sites": [["Sc", "8f", 0.1152, 0.0757, 0.0946], ["Sc", "8f", 0.2139, 0.0889, 0.4055], ["Nb", "8f", 0.0606, 0.4127, 0.922], ["Ga", "4e", 0, 0.8603, 0.25], ["Ga", "8f", 0.1374, 0.4467, 0.2485], ["C", "4c", 0.25, 0.25, 0], ["C", "8f", 0.0793, 0.262, 0.5]], "relaxed_in": "r²SCAN", "starting_structure": "a calculated one from the Open Quantum Materials Database"}, "ground_state": {"method": "r²SCAN", "program": "our DFT code", "energy_above_hull_meV_per_atom": 28, "magnetic_order": "none"}, "notes_on_the_results": {"notes": ["Part of Nb 4d lies far down, among the s bands, which pull its lower mark down to −7.5 eV, and can pull its centre too, which comes out at −2.86 eV, so neither is given as a value.", "Part of Sc 3d lies far down, among the s bands, which pull its lower mark down to −6.9 eV, so that isn't given as a value.", "Part of Ga 4p lies far down, among the s bands, which pull its lower mark down to −6.5 eV, so that isn't given as a value.", "Within 1.5 eV of the Fermi level the density of states, per eV and atom and averaged over about 0.1 eV, is highest (0.90) at −1.00 eV. It stays above half of that from −1.58 to −0.63 eV, which reaches beyond those 1.5 eV. Within 1.5 eV of the Fermi level it is lowest (0.28) at +1.10 eV."]}, "run_times": {"this_property": ["Our DFT code, r²SCAN single point with density of states (24 atoms, 7×7×7 k-mesh, 14×14×14 k-mesh for the density of states): 5.3 min on 16 vCPUs (AMD EPYC)."]}}